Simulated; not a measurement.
{"material": "amorphous Ta₈₆Bi₁₄ oxide", "family": "optical oxide films and glasses", "design": {"base": "Ta", "second": "Bi", "second_percent": 14, "third": null, "third_percent": 0, "fourth": null, "fourth_percent": 0}, "nominal_atomic_percent": {"Bi": 4.17, "O": 70.24, "Ta": 25.6}, "method": "One cell of this glass, which learned potentials quenched from the melt and DFT then relaxed. One cell's values scatter about the glass's. Springs kept the hot anions from pairing. So fast a quench leaves more disorder than a real glass has, and the composition may really crystallise or unmix. VASP then calculated the cells in r²SCAN+rVV10 at one k-point, without spin. A cell counts as relaxed if no force is over 0.15 eV/Å. A learned potential proposes how the ions follow a strain or a field, and directions in which it slides are pinned. That can leave one cell's modulus a fifth too high. The moduli are Voigt's averages, an upper bound. Neighbours are counted within 1.32 times the cation's usual distance to its three nearest anions, and their means are over the cations. The mean bond length averages each kind of bond's median. The formation energy is from the elements' crystals and molecules, whose runs had their own cutoff and k-meshes, with no correction. The electrons' responses are plain r²SCAN's. The spectrum is of independent electrons on a finer mesh, with the empty bands raised by HSE06's shift. Tauc's line is fitted where α is 30,000 to 200,000 per cm, and no gap is given where it ends well below the cells' lowest transitions. The index is at 633 nm, from ε∞ in a finite field, with that spectrum's dispersion.", "check_against_measurements": {"summary": "Against measurements on dense films and bulk glasses of oxides and oxynitrides, this method's mean error, and its root-mean-square error in a change, were: density 1% low and 5% (45 cases); Young's modulus 18% low and 21% (29 cases); index 1% high and 3% (34 cases); dielectric constant κ 3% low and 37% (76 cases); Tauc gap 13% low and 23% (31 cases, and 1 with no value). Over amorphous materials of all sorts, they were 1% high and 2% for 50 bond lengths, and 1% high and 13% for 53 coordination numbers. No formation energy or thermal conductivity was compared.", "properties": {"density": {"bar": "met", "least_change_taken_as_resolved": "12%"}, "Young's modulus": {"bar": "missed, with an error in a change of 21% (23% among films), against a bar of 11% and 64% for predicting no change", "least_change_taken_as_resolved": "26%"}, "refractive index": {"bar": "missed, with an error in a change of 4.1% among films, against a bar of 3.5% and 19% for predicting no change", "least_change_taken_as_resolved": "7%"}, "dielectric constant κ": {"bar": "missed, with an error in a change of 37% (45% among films), against a bar of 15% and 90% for predicting no change", "least_change_taken_as_resolved": "57%"}, "Tauc gap": {"bar": "missed, with an error in a change of 23%, against a bar of 9% and 39% for predicting no change", "least_change_taken_as_resolved": "26%"}, "mean bond length": {"bar": "missed, with an error in a change of 2.7% among films, against a bar of 2% and 22% for predicting no change", "least_change_taken_as_resolved": "4%"}, "mean coordination number": {"bar": "missed, with an error in a change of 13% (15% among films), against a bar of 10% and 69% for predicting no change", "least_change_taken_as_resolved": "17%"}}}, "atoms_in_the_cell": {"Bi": 4, "O": 71, "Ta": 26}, "density_g_per_cm3": 7.595, "youngs_modulus_gpa": 75.521, "mean_coordination": 5.7, "mean_bond_length_angstrom": 2.016, "formation_energy_ev_per_atom": -2.862, "static_dielectric_constant": 19.75, "refractive_index": 2.127, "tauc_gap_ev": 4.438, "bulk_modulus_gpa": 46.316, "shear_modulus_gpa": 30.743, "electronic_dielectric_constant": 4.325, "hse06_gap_between_levels_at_gamma_ev": 4.321, "failures": [], "structure_from_the_learned_potential": {"cubic_cell_side_angstrom": 11.64, "positions_angstrom": {"Bi": [[3.118, 5.182, 6.783], [5.93, 0.533, 2.392], [1.304, 10.913, 9.432], [8.367, 10.315, 6.342]], "O": [[9.986, 6.399, 5.303], [0.378, 1.113, 1.205], [3.075, 8.552, 3.847], [8.79, 11.609, 8.08], [2.653, 9.178, 6.983], [10.218, 11.143, 1.892], [6.191, 9.85, 11.048], [8.636, 4.729, 10.959], [5.015, 4.049, 7.024], [4.47, 3.687, 9.658], [4.786, 1.159, 9.618], [3.188, 0.166, 5.179], [0.279, 9.359, 8.394], [8.858, 6.694, 8.603], [4.73, 10.458, 3.027], [2.251, 3.838, 2.31], [4.078, 6.979, 6.008], [8.309, 1.292, 1.007], [3.284, 10.378, 10.725], [9.978, 2.089, 3.404], [0.609, 7.678, 5.835], [0.676, 1.255, 4.631], [10.314, 7.138, 0.118], [5.273, 9.454, 5.527], [0.615, 5.26, 6.96], [7.479, 8.774, 7.541], [0.147, 0.998, 10.125], [10.313, 2.69, 0.295], [6.752, 2.005, 7.69], [0.491, 10.163, 11.359], [2.109, 10.976, 2.249], [7.858, 8.526, 4.627], [9.365, 7.157, 2.768], [1.156, 11.466, 7.012], [6.352, 5.594, 9.155], [4.904, 7.474, 10.929], [11.173, 4.127, 4.85], [1.195, 10.115, 4.737], [0.124, 6.165, 3.178], [5.581, 7.373, 3.705], [2.631, 2.182, 11.402], [7.169, 10.941, 3.918], [4.864, 10.244, 8.404], [9.775, 3.432, 7.919], [4.319, 1.646, 3.215], [6.752, 8.917, 1.9], [9.392, 1.662, 6.104], [5.248, 7.548, 8.275], [3.371, 6.264, 2.253], [3.138, 6.123, 8.729], [3.355, 1.846, 7.457], [11.639, 9.03, 2.272], [0.792, 4.234, 0.244], [6.296, 6.267, 1.142], [0.443, 2.533, 6.816], [8.731, 2.033, 9.815], [0.977, 3.314, 9.438], [7.344, 6.311, 6.149], [10.372, 9.771, 6.121], [6.463, 2.746, 10.952], [2.226, 5.716, 4.678], [1.106, 6.86, 0.896], [2.73, 2.963, 5.127], [3.491, 5.265, 11.33], [4.855, 4.653, 3.748], [7.568, 3.705, 1.539], [4.954, 0.668, 0.353], [7.916, 7.561, 10.897], [4.906, 3.467, 1.337], [10.949, 5.445, 9.517], [7.502, 5.263, 3.623]], "Ta": [[3.543, 3.289, 3.509], [6.285, 4.813, 2.234], [1.967, 1.306, 6.175], [11.478, 4.114, 8.238], [8.248, 2.879, 11.439], [4.428, 8.84, 7.084], [10.058, 1.372, 1.716], [10.889, 2.343, 5.156], [9.442, 6.249, 10.349], [6.461, 8.094, 0.204], [0.736, 2.414, 11.205], [4.88, 10.925, 10.189], [11.072, 7.324, 1.859], [4.953, 2.599, 8.136], [4.567, 2.445, 11.374], [3.801, 6.866, 3.975], [6.263, 9.319, 3.749], [0.29, 5.969, 5.077], [2.163, 5.341, 0.987], [7.144, 6.955, 7.852], [2.801, 10.459, 3.905], [4.594, 5.953, 9.82], [8.609, 1.781, 7.938], [0.405, 10.715, 1.415], [0.529, 9.469, 6.528], [8.412, 6.718, 4.427]]}}, "structure_relaxed_by_dft": {"cubic_cell_side_angstrom": 11.344, "positions_angstrom": {"Bi": [[2.52, 6.095, 7.027], [5.877, 0.986, 2.506], [1.335, 10.138, 9.304], [8.234, 10.026, 6.061]], "O": [[9.899, 6.121, 4.955], [0.246, 1.088, 1.191], [3.905, 8.216, 3.342], [7.876, 0.245, 8.276], [2.604, 8.385, 7.234], [9.749, 10.873, 1.854], [6.077, 9.67, 10.729], [8.453, 5.12, 10.457], [3.965, 3.731, 6.279], [4.04, 3.78, 9.117], [4.665, 1.367, 9.377], [2.715, 0.169, 4.89], [11.285, 8.636, 8.2], [8.193, 7.286, 8.389], [4.768, 10.534, 2.896], [2.637, 3.787, 2.643], [4.434, 6.874, 5.965], [8.094, 1.358, 0.425], [3.181, 10.273, 10.73], [9.123, 1.963, 3.246], [0.73, 6.942, 5.975], [11.313, 0.793, 4.634], [10.676, 6.785, 11.171], [4.536, 9.582, 5.284], [0.576, 4.529, 6.66], [6.416, 8.592, 6.676], [0.639, 0.773, 9.868], [10.131, 2.807, 0.198], [6.134, 2.245, 7.193], [0.293, 9.712, 11.173], [1.982, 10.52, 2.286], [7.911, 8.45, 4.381], [9.332, 6.774, 2.475], [1.082, 10.684, 6.901], [5.986, 5.334, 8.472], [5.094, 7.154, 10.914], [10.859, 3.654, 4.446], [1.672, 9.058, 4.74], [0.363, 5.657, 2.939], [6.087, 7.061, 3.854], [2.687, 2.195, 11.114], [6.902, 10.688, 4.403], [4.54, 10.334, 8.291], [9.172, 3.305, 6.516], [4.511, 1.903, 3.875], [6.649, 8.986, 1.981], [8.563, 1.003, 5.856], [4.982, 7.523, 8.383], [4.249, 5.854, 2.124], [2.795, 6.283, 9.264], [2.784, 1.522, 7.394], [11.284, 8.684, 2.36], [1.194, 4.134, 0.379], [6.713, 6.31, 1.274], [11.191, 1.971, 6.835], [8.904, 2.84, 8.973], [0.383, 3.291, 9.282], [7.483, 6.068, 5.921], [10.253, 9.314, 5.553], [6.377, 3.098, 10.318], [2.516, 5.503, 4.61], [1.701, 6.773, 1.19], [1.93, 2.665, 5.083], [3.947, 4.705, 11.258], [5.047, 4.629, 3.999], [7.598, 3.826, 1.239], [5.031, 0.861, 0.398], [8.257, 7.879, 10.893], [5.193, 3.16, 1.47], [10.201, 5.485, 8.489], [7.528, 4.887, 3.501]], "Ta": [[3.485, 3.369, 4.302], [6.15, 4.794, 2.189], [1.444, 1.045, 6.043], [10.65, 3.738, 7.814], [8.151, 3.22, 10.901], [4.432, 8.898, 7.092], [9.606, 1.382, 1.535], [10.009, 2.069, 5.017], [9.356, 6.564, 9.814], [6.613, 8.045, 0.347], [0.759, 2.33, 10.906], [4.767, 10.893, 10.195], [11.07, 6.971, 1.687], [4.315, 2.573, 7.711], [4.531, 2.676, 10.977], [4.202, 6.472, 4.066], [6.016, 9.128, 3.782], [0.262, 5.364, 4.811], [2.538, 5.104, 1.251], [6.698, 6.793, 7.418], [2.97, 9.998, 3.834], [4.514, 5.873, 9.669], [7.943, 1.859, 7.532], [0.265, 10.378, 1.499], [0.462, 8.861, 6.396], [8.227, 6.546, 4.122]]}}, "run_times": ["melt and quench on the learned potential PET-MAD-S 1.6 (with VASP's single points, to correct its pressure), 6 runs (100 to 101 atoms): 5,908 to 10,156 s each on 4 vCPUs (AMD EPYC).", "r²SCAN+rVV10 relaxation in VASP, 6 runs (100 to 101 atoms): 653 to 2,848 s each on 16 vCPUs (AMD EPYC, Intel Xeon).", "r²SCAN response to a field in VASP, 4 runs (100 to 101 atoms): 1,616 to 7,521 s each on 16 vCPUs (AMD EPYC, Intel Xeon).", "r²SCAN response to a field in VASP (again, by damped steps, as the Born charges had missed their sum rule), 4 runs (100 to 101 atoms): 2,010 to 4,722 s each on 16 vCPUs (AMD EPYC, Intel Xeon).", "r²SCAN+rVV10 force constants in VASP, 4 runs (100 to 101 atoms): 665 to 822 s each on 16 vCPUs (AMD EPYC).", "r²SCAN+rVV10 elastic constants in VASP, 6 runs (100 to 101 atoms): 840 to 1,955 s each on 16 vCPUs (AMD EPYC, Intel Xeon).", "HSE06 levels in VASP, 4 runs (100 to 101 atoms): 329 to 387 s each on 16 vCPUs (AMD EPYC).", "r²SCAN optical spectrum in VASP, 4 runs (100 to 101 atoms): 619 to 2,198 s each on 16 vCPUs (AMD EPYC, Intel Xeon)."]}